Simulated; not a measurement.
{"title": "H(g) + H* → H₂(g), at a surface Ge atom next to Si on H-covered Si(001)-2×1", "sort": "abstraction by a radical", "process": "epitaxy on Si from the vapour, or its doping, pretreatment or contamination", "equation": "H(g) + H* → H₂(g)", "surface": "H-covered Si(001)-2×1: rows of dimers, eight to a cell. Each dangling bond bears H. The site is the two atoms of one dimer (Ge and Si), which each bear H. The step takes place at the first of those two atoms. In the equation, * marks a group on the surface.", "molecules": ["atomic hydrogen"], "series": [{"series": "abstraction by a radical, as the site's atoms change (reaction: H(g) + H* → H₂(g); crystal: Si; face: (001)-2×1; cover of the other sites: H)", "what_changes": "the site's atoms", "here": "at a surface Ge atom next to Si"}, {"series": "abstraction by a radical, as the reaction changes (crystal: Si; face: (001)-2×1; cover of the other sites: H; at a surface Ge atom next to Si)", "what_changes": "the reaction", "here": "H(g) + H* → H₂(g)"}], "method": {"slab": "The slab has 7 atomic layers, and was built at the bulk's r²SCAN+rVV10 lattice constants. Its lowest two layers are held, as is the underside's ending of H. The top's reconstruction and cover were chosen, and weren't tested against others. For this record DFT relaxed all but the 64 held atoms of the slab's 160 (GeSi₁₁₁H₄₈), in a periodic cell of 15.37 by 15.37 Å at 90° (2.36 nm²) that is 25 Å high.", "dft": "Plane-wave PAW DFT in our DFT code, with a cutoff of 510 eV (around which the plane waves fade out), the single k-point (0.25, 0.25), Gaussian smearing of 0.02 eV and a dipole correction. Each gas is one molecule in a box, at the same cutoff. Structures were converged on r²SCAN+rVV10's own forces, to 0.03 eV/Å unless a doubt says otherwise, by our optimiser, in which a learned potential only chooses the next point. Each energy is then a single point with a search for lower electronic states, magnetic ones included. The values in HSE06-D3(BJ), rev-vdW-DF2 and RPBE are such single points on r²SCAN+rVV10's structures, and not those methods' own minima or saddles. RPBE has no dispersion term, so can put a state that dispersion binds, as it does a large adsorbed molecule, far too high.", "search": "Paths were searched with the potential PET-MAD (PET-MAD-S 1.6, learned from r²SCAN without spin), with D3(BJ) added. From 1 choice of reacting atoms it relaxed 80 poses with the bonds half made, tried to climb from 3 of them to saddles, and drove the bonds from 10 other starts, and found 10 paths, repeats included. One of the lowest paths was then tried in DFT. A lower path, or another reaction altogether, may exist. Any barrier between the gas and the path's start wasn't searched for in DFT.", "clusters": "A value “on a cluster” is the slab's in HSE06-D3(BJ), plus the named method's less HSE06-D3(BJ)'s on H11GeSi3, which is cut from each structure around the reacting atoms, with H on its 8 cut bonds. A gas is its own cluster. Those runs are our DFT code's, all-electron and scalar-relativistic, with the functionals in x2c-TZVPPall with added diffuse functions, and with no counterpoise correction. CCSD(T) is on restricted Hartree–Fock orbitals, with a frozen core and frozen natural orbitals, in x2c-TZVPPall, and MP2 adds the step to x2c-QZVPPall with diffuse functions, without extrapolating. Whatever the cluster leaves out, such as most of a molecule's binding by dispersion, stays the hybrid's. As a test of the cut, the change from r²SCAN+rVV10 to HSE06-D3(BJ) in the reaction energy differs by 0.02 eV between cluster and slab, or 2% of that value.", "zero_point_terms": "They are harmonic, from the vibrations of 7 atoms at and around the reacting bonds, with all the others held. Each is for r²SCAN+rVV10's own states, and needn't suit a method whose value is between others.", "warnings": "The optimiser's points go through the program's interface for dynamics, which can warn of a trajectory's energy whenever the search jumps to an unrelated structure. A real change of electronic state at a given structure shows against its single point, and is then listed as a doubt."}, "known_errors": ["This sort of step missed our check against measurements. Against 3 measured activation energies for an H atom to take hydrogen from silicon or diamond, with zero-point terms added and the lowest of our mechanisms for each, r²SCAN+rVV10 was off by 0.15 eV on average (131% of their mean size), and too low in each. Most of that error is diamond's, as silicon has almost no barrier.", "In 94 random steps of this kind, a second search with two to four times the tries found a path more than 0.1 eV lower, or one with no barrier, in 6, where barriers averaged 1.0 eV. Six slower ones hadn't ended, and neither search can find a mechanism that wasn't among its routes.", "On our structures, mostly of non-metals, VASP's single points repeated 133 of r²SCAN+rVV10's barriers to 0.008 eV on average (1% of their mean size), and 159 reaction energies to 0.012 eV (1%). A finer k-mesh moved such values by under 0.01 eV on average (under 1%), and by 0.17 eV at most.", "Energies are electronic ones, extrapolated to no smearing, with no zero-point, thermal or entropy terms and no spin–orbit coupling. They hold for this slab and coverage, and the slab's size wasn't varied for this case."], "reacting_bonds": {"site_and_mechanism": "the radical bonds to the H atom", "bonds_to_form": ["H161–H159"], "bonds_to_break": ["Ge11–H159"]}, "outcome": "No barrier was found along this path. DFT followed it downhill to the reacted state. It starts 0.03 eV below the reactants apart, with the gas's nearest atom 2.6 Å from one of the surface's.", "values": [{"quantity": "barrier from the path's start to its end", "definition": "No saddle was found, in r²SCAN+rVV10. The other methods didn't test that.", "eV": {"r²SCAN+rVV10": 0.0}}, {"quantity": "reaction energy", "definition": "The energy of the products apart less that of the reactants apart. It's negative where the step releases energy. The surface after was relaxed from this path's end, and may not be in its lowest form.", "eV": {"r²SCAN+rVV10": -1.45, "CCSD(T) on a cluster": -1.4, "HSE06-D3(BJ)": -1.36, "rev-vdW-DF2": -1.61, "RPBE": -1.55, "ωB97M-V on a cluster": -1.41}, "agreement": "The slab's 3 methods with dispersion agree on the sign, and span 0.25 eV, or 17% of r²SCAN+rVV10's value. RPBE, without dispersion, has the same sign as r²SCAN+rVV10.", "zero_point_term_to_add_eV": {"r²SCAN+rVV10": 0.07}}, {"quantity": "reaction energy before anything leaves", "definition": "The energy of the path's end less that of the reactants apart.", "eV": {"r²SCAN+rVV10": -1.47, "CCSD(T) on a cluster": -1.44, "HSE06-D3(BJ)": -1.4, "rev-vdW-DF2": -1.65, "RPBE": -1.55, "ωB97M-V on a cluster": -1.45}, "agreement": "The slab's 3 methods with dispersion agree on the sign, and span 0.25 eV, or 17% of r²SCAN+rVV10's value. RPBE, without dispersion, has the same sign as r²SCAN+rVV10.", "zero_point_term_to_add_eV": {"r²SCAN+rVV10": 0.11}}, {"quantity": "desorption energy of what leaves", "definition": "The energy of the products apart less that of the path's end. It includes the surface's relaxation afterwards, and no barrier to it was searched for.", "eV": {"r²SCAN+rVV10": 0.02, "CCSD(T) on a cluster": 0.03, "HSE06-D3(BJ)": 0.05, "rev-vdW-DF2": 0.04, "RPBE": 0.0, "ωB97M-V on a cluster": 0.03}, "agreement": "The slab's 3 methods with dispersion agree on the sign, and span 0.03 eV.", "zero_point_term_to_add_eV": {"r²SCAN+rVV10": -0.04}}], "states": {"about": "All of these are r²SCAN+rVV10's, unless a key names another method. An atom's number is its place in the cell, and a bonded neighbour is any atom within about 1.3 times the sum of the covalent radii, which at a saddle can be a mere contact. Energies count from the surface before the step, with any arriving gas far away. Stiff vibrations are the harmonic ones above 1300 cm⁻¹, of the atoms around the reacting bonds alone. Bader's charges are left out where their basins were doubtful, and on a slab with covalent bonds between like atoms, where their signs can mislead. Löwdin's are on another scale, and are too positive by the electrons that their orbitals miss, as their mean shows. Atoms' moments are Hirshfeld's. A slab's gap and edges are those of the whole thin slab at its k-points, surface states and underside included, so they aren't the material's own. Those points omit Γ, so they can overstate even the slab's gap, and serve only to compare states. Where a molecule has no bound empty level, its LUMO is a state of its box. The dipole is the whole cell's, and is positive where its positive end is on top.", "in_order": [{"state": "the surface before the step", "is": "a minimum", "lengths_Å": {"Ge11–H159": 1.54}, "stiff_vibrations_per_cm": [2064, 2160], "bonded_neighbours_Å": {"Ge11": "H159 1.54, Si23 2.39, Si27 2.39, Si12 2.45", "H159": "Ge11 1.54"}, "loewdin_charges_e": {"Ge11": 0.03, "H159": -0.01, "mean of all atoms": 0.04}, "gap_eV": {"r²SCAN+rVV10": 1.98, "HSE06-D3(BJ)": 2.44}, "band_edges_from_the_vacuum_eV": {"r²SCAN+rVV10": {"highest_filled": -5.37, "lowest_empty": -3.39}, "HSE06-D3(BJ)": {"highest_filled": -5.62, "lowest_empty": -3.18}}, "dipole_e_Å": 0.21}, {"state": "the arriving gas", "is": "an atom of H", "bonded_neighbours_Å": {"H161": "none"}, "loewdin_charges_e": {"H161": 0.0, "mean of all atoms": 0.0}, "moments_muB": {"molecule": 1.0, "H161": 1.0}}, {"state": "the path's start", "is": "no minimum, but the point from which DFT's free relaxation began, as the potential's search placed it", "energy_eV": -0.03, "lengths_Å": {"H161–H159": 2.56, "Ge11–H159": 1.53}}, {"state": "the path's end", "is": "a minimum", "energy_eV": -1.47, "lengths_Å": {"H161–H159": 0.74, "Ge11–H159": 3.32}, "stiff_vibrations_per_cm": [2162, 4387], "bonded_neighbours_Å": {"Ge11": "Si27 2.39, Si23 2.39, Si12 2.45", "H159": "H161 0.74", "H161": "H159 0.74"}, "loewdin_charges_e": {"Ge11": -0.05, "H159": 0.03, "H161": 0.05, "mean of all atoms": 0.04}, "moments_muB": {"cell": 1.0, "Ge11": 0.54}, "gap_eV": {"r²SCAN+rVV10": 1.02, "HSE06-D3(BJ)": 1.37}, "dipole_e_Å": 0.2}, {"state": "the surface after the step", "is": "a minimum", "stiff_vibrations_per_cm": [2161], "bonded_neighbours_Å": {"Ge11": "Si23 2.39, Si27 2.39, Si12 2.45"}, "loewdin_charges_e": {"Ge11": -0.05, "mean of all atoms": 0.04}, "moments_muB": {"cell": 1.0, "Ge11": 0.56}, "gap_eV": {"r²SCAN+rVV10": 1.03, "HSE06-D3(BJ)": 1.39}, "band_edges_from_the_vacuum_eV": {"r²SCAN+rVV10": {"highest_filled": -5.1, "lowest_empty": -4.08}, "HSE06-D3(BJ)": {"highest_filled": -5.28, "lowest_empty": -3.89}}, "dipole_e_Å": 0.2}, {"state": "the leaving gas", "is": "a molecule of H₂", "lengths_Å": {"H161–H159": 0.74}, "stiff_vibrations_per_cm": [4429], "bonded_neighbours_Å": {"H159": "H161 0.74", "H161": "H159 0.74"}, "loewdin_charges_e": {"H159": 0.04, "H161": 0.04, "mean of all atoms": 0.04}, "homo_lumo_gap_eV": {"r²SCAN+rVV10": 10.91, "HSE06-D3(BJ)": 11.49}}]}, "structures": {"about": "Positions in Å of the reacting groups and the atoms that hold them, with the vacuum along +z. The slab is periodic in its plane, so two bonded atoms may be printed a cell apart. The minima and saddles are r²SCAN+rVV10's.", "the path's start": "Ge11 8.40 7.69 15.03; Si12 10.85 7.69 15.00; Si23 7.79 5.75 13.77; Si27 7.79 9.63 13.77; H159 7.86 7.69 16.46; H161 7.56 7.59 19.00", "the path's end": "Ge11 8.42 7.69 15.00; Si12 10.87 7.69 14.99; Si23 7.78 5.74 13.76; Si27 7.78 9.64 13.76; H159 6.79 8.05 17.87; H161 6.49 8.09 18.55"}, "run_times": ["relaxations with the learned potential PET-MAD and D3(BJ) (160 atoms): 20 s on 8 vCPUs (Intel Xeon).", "search for the step's paths with the learned potential PET-MAD and D3(BJ) (161 atoms): 1,025 s on 16 vCPUs (AMD EPYC).", "r²SCAN+rVV10 relaxation in our DFT code, with the learned potential PET-MAD choosing the steps, 2 runs (159 to 160 atoms): 55 to 298 s each on 16 vCPUs (AMD EPYC).", "r²SCAN+rVV10 single point in our DFT code, with a search for lower electronic states, 4 runs (159 to 161 atoms): 155 to 403 s each on 16 vCPUs (AMD EPYC, Intel Xeon).", "r²SCAN+rVV10 relaxation of a molecule in our DFT code, with the learned potential PET-MAD choosing the steps, 2 runs (1 to 2 atoms): 24 to 35 s each on 8 vCPUs (AMD EPYC).", "r²SCAN+rVV10 single point of a molecule in our DFT code, with a search for lower electronic states, 2 runs (1 to 2 atoms): 24 to 34 s each on 8 vCPUs (AMD EPYC).", "r²SCAN+rVV10 search for saddles and their ends in our DFT code, with the learned potential PET-MAD choosing the steps (161 atoms): 671 s on 16 vCPUs (AMD EPYC).", "rev-vdW-DF2 single point of a molecule in our DFT code, with a search for lower electronic states, 2 runs (1 to 2 atoms): 10 to 15 s each on 8 vCPUs (AMD EPYC).", "RPBE single point of a molecule in our DFT code, with a search for lower electronic states, 2 runs (1 to 2 atoms): 6 to 7 s each on 8 vCPUs (AMD EPYC).", "HSE06-D3(BJ) single point of a molecule in our DFT code, with a search for lower electronic states, 2 runs (1 to 2 atoms): 8 to 14 s each on 8 vCPUs (AMD EPYC).", "rev-vdW-DF2 single point in our DFT code, with a search for lower electronic states (160 atoms): 77 s on 16 vCPUs (AMD EPYC).", "RPBE single point in our DFT code, with a search for lower electronic states (160 atoms): 61 s on 16 vCPUs (AMD EPYC).", "HSE06-D3(BJ) single point in our DFT code, with a search for lower electronic states (160 atoms): 28 s on one H200.", "rev-vdW-DF2 single points on 2 structures in our DFT code, with a search for lower electronic states (161 atoms): 293 s on 16 vCPUs (AMD EPYC).", "RPBE single points on 2 structures in our DFT code, with a search for lower electronic states (161 atoms): 214 s on 16 vCPUs (AMD EPYC).", "HSE06-D3(BJ) single points on 2 structures in our DFT code, with a search for lower electronic states (161 atoms): 36 s on one H200.", "r²SCAN+rVV10 force constants by finite differences in our DFT code, 3 runs (159 to 161 atoms): 520 to 1,390 s each on 16 vCPUs (AMD EPYC).", "r²SCAN+rVV10 force constants by finite differences in our DFT code, 2 runs (1 to 2 atoms): 24 to 30 s each on 8 vCPUs (AMD EPYC).", "single points of a molecule or a capped cluster in HSE06-D3(BJ), ωB97M-V, r²SCAN+rVV10, in a triple-zeta basis, in our DFT code, 5 runs (1 to 15 atoms): 3 to 16 s each on 8 vCPUs (AMD EPYC).", "CCSD(T) of a molecule or a capped cluster in a triple-zeta basis, with MP2 in a quadruple-zeta one, in our DFT code, 5 runs (1 to 15 atoms): 2 to 184 s each on 8 vCPUs (AMD EPYC)."]}